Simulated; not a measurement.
{"step": "Si2Cl6* → 2 SiCl3*", "covered_by": "(EtCp)*, 3 in the cell, or 1.9 a nm²", "abbreviations": {"EtCp": "ethylcyclopentadienyl, C7H9"}, "face": "CoSi(100)", "about": "Part of a network of reactions for the thermal atomic layer deposition of CoSi on itself. The slab was cut from the crystal at rev-vdW-DF2's lattice (a = 4.419 Å), and is 7.5 Å thick, with its lowest 50% of atoms held and Co and Si outermost. In rev-vdW-DF2 it had the lowest surface energy, by only 1 to 3%, of 29 endings of 6 low-index faces that aren't polar, each in its smallest cell, at chemical potentials midway between those of the film's equilibria with its two neighbouring solids. In rev-vdW-DF2's tests of this slab with Cl, CO and an adatom, a finer k-mesh than the energies' moved an energy of adsorption by up to 0.008 eV (0.5%), a wider cell (where the site was the same) by 0.005 eV (0.3%), and more held layers by 0.01 eV (0.7%), where the percentages are of those energies' mean size. The clean slab has no moment in rev-vdW-DF2, but r²SCAN+rVV10 has a magnetic state that is 20 meV an atom lower, which isn't used.", "method": "Plane-wave PAW DFT in our DFT code. rev-vdW-DF2 made the structures and vibrations, from starts that learned potentials proposed, and r²SCAN+rVV10, optB88-vdW and RPBE are single points on those structures. optB88-vdW is close kin to rev-vdW-DF2, so their agreement shows little. RPBE has no dispersion, so it binds large fragments too weakly, to the slab and to each other. A star marks what is adsorbed. Energies are electronic, with no zero-point energy unless they say so. PET-MAD ran with D3 dispersion. The slab is Co64Si64, with its lowest 64 atoms held, in a cell of 1.56 nm² by 25 Å, with a dipole correction. Its k-mesh is 2×2 shifted for structures and 2×2 shifted for energies, which are extrapolated from a Gaussian smearing of 0.2 eV. Each energy had a search for lower electronic states. rev-vdW-DF2's also tested for a magnet, and the other methods have spin only where it found one. In a bond or a structure the slab's atoms are marked (s) and the layer's (l), and z is from the slab's highest atom under the layer alone. Atoms count as bonded within 1.22 times the sum of their covalent radii plus 0.1 Å, and hollows of different stacking aren't told apart. Wavenumbers are with the slab held still, so by the reduced mass the stretch of a bond to one of its atoms is too low, by up to about half where that atom is much the lighter. The layer is held still too, so the stretch of a heavy atom's bond to one of its light atoms can be several times too low. The layer's copies are spectators, and whatever the equation names is added to them. Every structure has that same count, which stay whole on the slab but are arranged anew, and its energy is taken against the layer alone, as its own search arranged it, which needn't be the lowest way. What is added can squeeze the spectators into the rest of a small cell, which can cost more than on a wide face at this coverage. Only a metal atom that is added, bare or in a complex, may bond to spectators, and not if one of its ligands is their like. Any other bond to one counts as another species, and so as another step. Whether such a layer would form, or last at a process's temperature, isn't tested here. Each reactant and product is at its lowest found, in a cell of its own with the whole layer. But Si2Cl6* was sought by landing the free molecule, so a lower form may lie behind a barrier. A path may pass through such a form, and the values still count from the given one.", "the_layer_alone_in_rev-vdW-DF2": {"copies_by_their_bonds": {"C to 1 Co (×2); C to 1 Si": 3}}, "search": "The learned potential PET-MAD began 18 scans and 40 guesses with the bonds half made, tried tops in 80 further arrangements of the spectators, and refined the lowest. DFT tried 2 of its lowest paths, and a lower one may exist. Moves between sites, of the spectators too, are taken to be faster than the step.", "known_errors": ["Against 15 barriers of small molecules on Ru, Rh, Ir and NiAl, derived from measurements (three are those of functionals that match molecular beams, one of them RPBE), the mean absolute error was 0.41 eV (46% of the mean size) in rev-vdW-DF2, 0.50 (55%) in r²SCAN+rVV10, 0.35 (39%) in optB88-vdW and 0.16 (18%) in RPBE. On average rev-vdW-DF2 put the 7 from the gas 0.56 eV (77%) too low, the 5 splittings on the surface 0.29 eV (31%) too low and the 3 recombinations 0.28 eV (22%) too high. In rev-vdW-DF2, 29 differences between them of over 0.2 eV (0.87 on average) were 58% off, and 86% had the right sign. So rev-vdW-DF2 missed our pass mark (0.2 eV and 25%, with differences under 50% off and 85% right in sign). RPBE met it. Trends between faces are barely tested. No measured case had a halogen, a precursor or a large ligand, or was on Mo or a silicide.", "That check is of clean faces. Among spectators only two values were checked, water's binding among O on Ru and CO's barrier to burning among O on Rh (with 0.44 of a layer, against the measured 0.5), and the mean absolute error was 0.18 eV (20% of the mean size) in rev-vdW-DF2, 0.33 (37%) in r²SCAN+rVV10, 0.18 (21%) in optB88-vdW and 0.27 (30%) in RPBE. These are too few for a pass.", "A lower arrangement may exist. A fragment that is no step's reactant has seldom had such a start.", "Of 161 random states and tops on covered faces, a search twice as long from another seed found one lower by over 0.1 eV for 29 (18%), by 1.12 eV at most, and only a higher one for 25. It found one for 1 of the 2 that had none.", "In 14 random cases with no spin in the narrower cells, VASP's r²SCAN+rVV10 gave the saddles' heights over their two ends within 0.008 eV of this program's on average (1.0% of their mean size), and 0.04 eV at worst."], "outcome": "On the lowest proposed path DFT found no saddle, and its start relaxed straight to the products. The top is no stationary point: DFT relaxed it with its reacting coordinates held where PET-MAD's path was highest, and with springs on any other bond within the adsorbate that was about to part.", "top_above_the_reactants_eV": {"covered": {"r²SCAN+rVV10": 1.06, "optB88-vdW": 1.2, "RPBE": 1.57}, "clean": {"rev-vdW-DF2": 0.24, "r²SCAN+rVV10": 0.35, "optB88-vdW": 0.3, "RPBE": 0.46}}, "top_above_the_free_molecule_eV": {"covered": {"r²SCAN+rVV10": -0.43, "optB88-vdW": -0.47, "RPBE": 2.23, "signs": "differ, but only by RPBE's"}, "clean": {"rev-vdW-DF2": -1.5, "r²SCAN+rVV10": -1.51, "optB88-vdW": -1.47, "RPBE": 0.61}}, "entrance": "PET-MAD pressed the molecule through the layer onto the slab and lifted it off in several ways, and DFT relaxed only the highest point of the lowest one or two, with the height of its centre held and springs that keep its bonds from stretching far, which can raise it. A point whose layer then moved by over 0.8 Å is passed over, so the easiest way in may be lower. It lay 6.3 Å from the slab, and at -0.23 eV against the free molecule in rev-vdW-DF2. So no clear barrier over the gas was seen, but the potential may hide one further in. The layer moved by up to 0.4 Å in that relaxation, so a point further in may lie higher.", "rates": {"about": "By transition-state theory, at kT/h over the highest in free energy of the top and the two sides, with no tunnelling, diffusion or count of equivalent paths. Where two fragments meet, a constant is per site, and is to be multiplied by both coverages. The adsorbate's atoms vibrate harmonically on a rigid slab, with imaginary modes and those under 50 cm⁻¹ raised to that, which understates the entropy of what is loosely bound. They leave out the layer's own vibrations and the entropy of its arrangements. The products apart have no energy here, so no rise to them is counted.", "°C": [200, 300, 400], "forward": {"rev-vdW-DF2_zero_point_change_to_the_top_eV": -0.01, "rev-vdW-DF2_prefactor_over_the_top_at_300_°C_per_s": "4.1e+11", "log10_rate_constant_per_s": {"rev-vdW-DF2": [0.7, 2.6, 4.0], "r²SCAN+rVV10": [0.5, 2.4, 3.8], "optB88-vdW": [-1.1, 1.2, 2.7], "RPBE": [-4.9, -2.0, 0.0], "range": [5.6, 4.6, 4.0], "range_without_RPBE": [1.8, 1.4, 1.3]}}, "from_the_gas": {"about": "Of an ideal gas that is trapped at every collision, and then either leaves or takes this step, on 15 sites a nm². It assumes a free way to where the path begins, which may be a ready hole in the layer, so the real chance may be orders of magnitude lower.", "collisions_per_site_and_s_at_10_Pa": [4900.0, 4500.0, 4100.0], "log10_chance_per_collision_if_the_way_in_is_free": {"rev-vdW-DF2": [-2.4, -3.0, -3.4], "r²SCAN+rVV10": [-2.3, -2.9, -3.3], "optB88-vdW": [-1.8, -2.5, -2.9], "RPBE": [-30.5, -26.2, -23.2], "range": [28.7, 23.7, 20.3], "range_without_RPBE": [0.6, 0.5, 0.5]}}}, "in_rev-vdW-DF2": {"apart": {"Si2Cl6*": "Si to 1 Co; Cl to 1 Co (×2)"}, "along_the_path": {"top": {"eV_against_the_top_on_the_structures_mesh": 0.0, "parting_Si2–Si5_Å": 3.61, "bonded": "Cl to 1 Co (×2); Si to 2 Co and 1 Si; Si to 1 Co and 1 Si"}, "after": {"eV_against_the_top_on_the_structures_mesh": -0.01, "parting_Si2–Si5_Å": 3.23, "bonded": "Cl to 1 Co (×2); Si to 2 Co and 1 Si; Si to 1 Co and 1 Si"}}, "at_the_top": {"bonds_to_the_slab_Å": {"Cl1–Co(s)": [2.35], "Si2–Co(s)": [2.27, 2.73], "Si2–Si(s)": [2.57], "Si5–Co(s)": [2.28], "Si5–Si(s)": [2.8], "Cl8–Co(s)": [2.34]}, "own_bonds_Å": {"Cl1–Si2": 2.22, "Si2–Cl3": 2.13, "Si2–Cl4": 2.16, "Si5–Cl6": 2.1, "Si5–Cl7": 2.1, "Si5–Cl8": 2.49}, "bader_charge_e": -0.77, "bader_charges_e": {"Cl1": -0.66, "Si2": 1.72, "Cl3": -0.71, "Cl4": -0.7, "Si5": 1.61, "Cl6": -0.71, "Cl7": -0.73, "Cl8": -0.58}, "work_function_eV": {"the_layer_alone": 4.06, "with_it": 4.7}, "wavenumbers_cm-1": "47 74 82 89 106 112 115 119 126 131 138 163 173 179 193 199 216 253 262 327 421 437 474 484", "to_the_nearest_spectators_Å": ["Cl6–H(l) 2.42", "Cl3–H(l) 2.47", "Cl7–H(l) 2.51"], "structure_Å": "Cl1 0.00 0.00 2.05; Si2 -1.55 1.49 1.49; Cl3 -0.75 3.02 2.72; Cl4 -2.91 0.60 2.92; Si5 -4.70 3.12 2.15; Cl6 -3.72 3.87 3.85; Cl7 -6.20 2.03 3.13; Cl8 -6.22 5.09 2.07; Co(s) -0.78 -0.62 -0.07; Co(s) -1.44 1.88 -0.74; Si(s) -3.07 0.22 -0.15; Si(s) -6.04 3.41 -0.29; Co(s) -3.97 2.51 0.08; Co(s) -6.90 5.50 -0.14; H(l) -3.71 5.77 2.35; H(l) 0.11 5.34 2.61; H(l) -8.01 0.48 2.34"}}, "notes": ["Some of the clean face's values are from a cell of another width.", "In RPBE the reactant lies above the free molecule at this structure, so barriers and rates from that state mean little there."], "doubts": ["Some of these results are doubtful; see the notes after them."], "notes_on_the_results": {"doubts": ["In rev-vdW-DF2 2 of 5 starts of Si2Cl6* on the clean face didn't stay as they were. The lowest of those became SiCl2SiCl3* + Cl*, 0.03 eV above the given state, which may be short-lived."]}, "run_times": ["a search for a fragment's layers with the learned potential PET-MAD (288 atoms): 15,707 s on 16 vCPUs (AMD EPYC).", "anneals by molecular dynamics, and relaxations with a learned potential, and not DFT (176 atoms): 137 s on one shared H100.", "relaxations with a learned potential, and not DFT (176 atoms): 2 s on one shared H100.", "rev-vdW-DF2 relaxation of a slab in our DFT code, 4 runs (176 atoms): 297 to 622 s each on 16 vCPUs (AMD EPYC).", "rev-vdW-DF2 single point on a slab in our DFT code, with a search for lower electronic states, 4 runs (176 to 184 atoms): 99 to 3,667 s each on 16 vCPUs (AMD EPYC, Intel Xeon).", "a search for a fragment's poses with the learned potential PET-MAD (136 atoms): 1,127 s on 16 vCPUs (AMD EPYC).", "a search for a step's saddles with the learned potential PET-MAD, 2 runs (136 to 184 atoms): 1,781 to 4,162 s each on 16 vCPUs (AMD EPYC, Intel Xeon).", "a search for a fragment's poses among spectators with the learned potential PET-MAD (184 atoms): 1,813 s on 16 vCPUs (Intel Xeon).", "rev-vdW-DF2 search for a saddle and its ends in our DFT code, with the learned potential PET-MAD choosing the steps (184 atoms): 4,005 s on 16 vCPUs (Intel Xeon).", "r²SCAN+rVV10 single point on a slab in our DFT code, with a search for lower electronic states, 2 runs (176 to 184 atoms): 273 to 503 s each on 16 vCPUs (AMD EPYC, Intel Xeon).", "optB88-vdW single point on a slab in our DFT code, with a search for lower electronic states, 2 runs (176 to 184 atoms): 111 to 159 s each on 16 vCPUs (Intel Xeon).", "RPBE single point on a slab in our DFT code, with a search for lower electronic states, 2 runs (176 to 184 atoms): 51 to 72 s each on 16 vCPUs (AMD EPYC, Intel Xeon).", "rev-vdW-DF2 force constants of an adsorbate by finite differences in our DFT code, 2 runs (184 atoms): 930 to 2,336 s each on 16 vCPUs (AMD EPYC, Intel Xeon)."]}